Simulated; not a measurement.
{"formula": "Na3Bi", "space_group": "P-3c1", "property": "orbital make-up of the electronic states", "method": {"name": "r²SCAN+rVV10, with Löwdin's projections of the states", "program": "our DFT code", "known_error": "In our tests on 61 crystals, our DFT code and VASP agreed within 0.05 eV on a centre and 1 point on a share nine times in ten, but another choice of orbitals often changes a share by 10 to 60% of itself, and typically moves a centre by 0.1 eV, or by 0.3 for an early metal's d and 0.7 for a metal's p."}, "notes": ["Our DFT code projects the states on free atoms' orbitals, made orthogonal by Löwdin's method, and our own script averages over energy, so counts and shares are approximate.", "A shell's centre is the mean energy of the middle 80% of its filled states, over all its element's atoms, and its marks are the means around their 10% and 90% points. Its count includes its share of the bonds, so a formally empty shell has one too.", "Energies are from the valence-band top, and states are counted down to −17 eV. A shell may have gaps between its marks, so its centre is a mean and needn't be a level. Weight in a distant band can pull a mark far out, and the centre too.", "The shares of the highest filled and the lowest empty state are means over any states that are degenerate with them. Those within 0.3 eV can differ, since a flatter band nearby can outweigh that state.", "These states are calculated without spin–orbit coupling, which would split Bi 6p, and could mix or swap the make-up of the band edges.", "The remaining notes are on the crystal's structure and ground state.", "Without spin–orbit coupling, the gap in r²SCAN+rVV10 of a compound of Pb, Bi or Po can be far wider than the real one, as it is in PbTe and Bi₂Te₃.", "With spin–orbit coupling a gap in r²SCAN+rVV10 is usually too narrow, so it needn't be nearer the real one than the gap without."], "caution": "Some of these results are doubtful; see the notes after them.", "values": {"filled_shells": {"Bi 6s": {"electrons_per_atom": 1.8, "centre_eV": -9.61, "lower_mark_eV": -9.7, "upper_mark_eV": -9.1}, "Bi 6p": {"electrons_per_atom": 4.7, "centre_eV": -0.98, "lower_mark_eV": -2.0, "upper_mark_eV": -0.3}}, "shares_within_0.3_eV_of_the_valence_band_top_percent": {"Bi 6p": 96, "the rest": 4}, "shares_within_0.3_eV_of_the_conduction_band_bottom_percent": {"Bi 6s": 24, "Bi 6p": 14, "the rest": 62}, "shares_of_the_highest_filled_state_percent": {"Bi 6p": 98, "the rest": 2}, "shares_of_the_lowest_empty_state_percent": {"Bi 6s": 28, "the rest": 72}}, "structure": {"cell": {"a": 9.35, "c": 9.584}, "sites": [["Na", "2a", 0, 0, 0.25], ["Na", "4d", "1/3", "2/3", 0.2169], ["Na", "12g", 0.0239, 0.3467, 0.4166], ["Bi", "6f", 0.6651, 0, 0.25]], "relaxed_in": "r²SCAN+rVV10", "starting_structure": "a calculated one from the Materials Cloud three-dimensional crystals database, as copied in the data set Massive Atomic Diversity"}, "ground_state": {"method": "r²SCAN+rVV10", "program": "our DFT code", "energy_above_hull_meV_per_atom": 0, "magnetic_order": "none"}, "notes_on_the_results": {"notes": ["At the conduction-band bottom the band is so light that few k-points lie near it, so the shares within 0.3 eV of it may be off by 10 points.", "The rest of the states lies in shells that aren't named, such as most elements' outer s, or in no orbital, as between the atoms. At the conduction-band bottom it is so large that the named shells are a poor description. Most metals' empty p shells aren't projected on, so their neighbours' counts and shares take in part of that weight."]}, "run_times": {"this_property": ["Our DFT code, r²SCAN+rVV10 single point with density of states (24 atoms, 48 k-points, 294-point k-mesh for the density of states): 42 s on 16 vCPUs (AMD EPYC)."]}}